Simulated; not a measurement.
{"formula": "Pr2Ru2O7", "space_group": "Fd-3m", "property": "magnetic ordering temperature, exchange couplings and magnons", "method": {"name": "r²SCAN linear response, with a classical Monte Carlo", "program": "Our DFT code and UppASD 6.0.2", "known_error": "On insulators it came within a fifth of the measured ordering temperature for 10 of 16 in our first test, but within a quarter for only 3 of 11 in a second, where it gave 0.5 to 5 times the measured one."}, "notes": ["These values belong to the calculated collinear order, which may well not be the real one, and another order would have others.", "The spins are turned slightly, with all the electrons free to relax, and the energy is mapped on E = −Σ J e·e over pairs of unit vectors, so a positive J favours parallel spins.", "The response is on a k-mesh of 64 points, with 452 empty bands and a smearing of 0.05 eV.", "The model leaves out anisotropy, which can hold a collinear order against a small gain.", "The Curie–Weiss temperature is much rougher than an ordering temperature, and can have the wrong sign where couplings compete.", "A coupling's neighbours are the number of such pairs that an atom of its first site has, on average.", "With the same couplings, quantum spins S would have mean-field and Curie–Weiss temperatures (S + 1)/S times as large as these classical ones.", "The remaining notes are on the crystal's structure and ground state.", "Pr is calculated as trivalent, with its 4f electrons held in the core, so their moment and levels are left out. Its PAW file is pslibrary's, regenerated with an added f projector that was set by agreement with VASP.", "Pr's filled 4f level can really lie above the anions' bands, and narrow the gap greatly.", "r²SCAN can choose the wrong magnetic order, or give one to a crystal that really has none."], "caution": "Some of these results are doubtful; see the notes after them.", "values": {"neel_temperature_without_4f_moments_K": null, "mean_field_temperature_without_4f_moments_K": null, "curie_weiss_temperature_without_4f_moments_K": -504, "model_keeps_the_order": false, "magnon_bandwidth_meV": null, "mean_spins_with_what_they_induce_μB": {"Ru": 1.85}, "chief_couplings": [{"pair": "Ru–Ru", "distance_Å": 3.69, "neighbours": 2, "spins": "opposed", "J_meV": -28.6}, {"pair": "Ru–Ru", "distance_Å": 3.69, "neighbours": 4, "spins": "half opposed", "J_meV": -18.1}, {"pair": "Ru–Ru", "distance_Å": 6.39, "neighbours": 12, "spins": "33% opposed", "J_meV": {"from": -1.0, "to": -0.6}}, {"pair": "Ru–Ru", "distance_Å": 7.38, "neighbours": 4, "spins": "opposed", "J_meV": 1.8}, {"pair": "Ru–Ru", "distance_Å": 7.38, "neighbours": 2, "spins": "parallel", "J_meV": 1.1}, {"pair": "Ru–Ru", "distance_Å": 7.38, "neighbours": 6, "spins": "67% opposed", "J_meV": -0.4}]}, "structure": {"origin_choice": 2, "cell": {"a": 10.439}, "sites": [["Pr", "16c", 0, 0, 0], ["Ru", "16d", 0.5, 0.5, 0.5], ["O", "8a", 0.125, 0.125, 0.125], ["O", "48f", 0.4207, 0.125, 0.125]], "relaxed_in": "r²SCAN", "starting_structure": "a calculated one from the Materials Project"}, "measured": ["The measured magnetic order of its Ru atoms is antiferromagnetic, with k = (0, 0, 0), at 1.5 K, by neutron diffraction, on a powder (van Duijn et al., arXiv:1407.0661, 2014).", "The measured Néel temperature of its Ru atoms is 165 K, from heat capacity and magnetisation (quoted by van Duijn et al., arXiv:1407.0661, 2014).", "A real order can be non-collinear, or repeat over a longer distance than any of the few arrangements that are calculated."], "ground_state": {"method": "r²SCAN", "program": "our DFT code", "energy_above_hull_meV_per_atom": 12, "magnetic_order_without_4f_moments": "antiferromagnetic", "kind_of_order_is_decided_in_this_method": false}, "notes_on_the_results": {"notes": ["In this calculation it is an insulator. That is judged on a k-mesh, between whose points so narrow a gap may close. The 4f spins of Pr are left out, since those electrons are held in the core. So these results are for the other spins alone. In the real crystal the 4f spins couple to those, which can change the order, its temperature and its magnons, most where the other spins' own couplings are weak.", "All of one atom's couplings add up to: Ru +59.4 meV. In such a sum each counts as positive where it favours this order. The model fades them out between 7 and 14 Å, and each sum is of the faded ones, though the chief couplings are given whole. Pairs that the crystal's symmetry relates have different couplings in this order, which no Heisenberg model on a rigid lattice would give. One cause may be that the order strains the cell, so that the pairs' lengths differ from those listed by up to 0.02 Å. The couplings are therefore averaged, and then add up to: Ru +38.2 meV. In the model, parallel spins lie 84 meV per spin above this order, with the structure held.", "Cooled in UppASD, the model ends in another collinear order, 7.4 meV per spin below this order. That gain is 27.8% of the cooled state's energy. In that state the Ru–Ru pairs at 3.69 Å that are opposed in this order have a mean cosine of 0.00, and the Ru–Ru pairs at 3.69 Å that are parallel in this order have a mean cosine of −1.00. That is for the averaged couplings. With those that were calculated, a small turn lowers this order's energy.", "In a classical Monte Carlo (UppASD) the cooled state orders at 56 K, against 205 K in mean field. Since that state isn't the collinear order that was calculated, neither of its temperatures is given as a value. Couplings from small turns may not hold so far from the calculated order, so they suggest only that turning some spins would lower it.", "The remaining notes are on the crystal's structure and ground state.", "The magnetic order is undecided, since the states that were compared may fill their orbitals differently.", "In its magnetic order, a distortion shifts atoms by up to 0.02 Å, which is averaged out in the structure that is given.", "Without a U, the gap in r²SCAN of a compound with moments on an open d shell can be several times too narrow.", "The ground state leaves out spin–orbit coupling, which is strong on Ru, and can change or remove the moments, and with them the order and any gap."]}, "run_times": {"this_property": ["Our DFT code, r²SCAN single point (44 atoms, 36 k-points, spin-polarised, light settings): 24 s on 16 vCPUs (Intel Xeon).", "Our DFT code, r²SCAN single point with exchange couplings (44 atoms, 64 k-points, spin-polarised): 33 min on 16 vCPUs (AMD EPYC).", "UppASD, classical Heisenberg Monte Carlo temperature scan with the model's ground state (8 spins and 648 couplings per cell, supercells of some thousands of spins): 28 s on 16 vCPUs (Intel Xeon).", "Together these used 9.1 vCPU-hours."]}}